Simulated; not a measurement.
{"formula": "Li3HoSb2", "space_group": "P-3m1", "property": "point defect", "of": {"defect": "O on Sb's site"}, "method": {"name": "HSE06 supercell at one k-point, with the atoms held where r²SCAN left them after a search in PBEsol, and corrected for its size", "program": "VASP 6.6.1, with our DFT code for the band gap and the permittivities, our DFT code for the step to the valence-band top, and pydefect 0.10.1 for the correction", "known_error": "Twenty donors' levels were 0.13 eV from measured ones on average, but the eight deeper than 0.1 eV were 0.3 off and the worst 1.2; those tests had no host whose gap r²SCAN closes. Any check of this hybrid's levels against measurement, here or in the notes, used r²SCAN's step from the supercell's highest filled level to the valence-band top. None was repeated with the hybrid's own step, which is used here. That step is calculated in our DFT code, and is taken to be the same in VASP."}, "notes": ["Charges from +1 to −1 were calculated, in a supercell of 54 atoms whose images lie 10.6 Å apart. There, at one mean-value k-point, away from Γ, VASP relaxed twelve defect structures with PBEsol, and then, with r²SCAN, the best at each charge that the defect held. A relaxation stops, often at its first step in the second functional, once it is predicted to gain under 4 meV more in the first or 8 meV in the second, and that gain is counted. One that runs out of steps may have up to 50 meV left. The size correction (after Kumagai and Oba) uses a static permittivity of 24 to 27 by axis, from our DFT code's perturbation theory with r²SCAN. That functional gives this crystal next to no gap, so the permittivity is a rough one, from a coarse k-mesh that avoids the points of high symmetry.", "Only the nearest neighbours are listed, so longer bonds may be left out.", "The remaining notes are on the crystal's structure and ground state.", "Ho is calculated as trivalent, with its 4f electrons held in the core, so their moment and levels are left out. Its PAW file is pslibrary's, regenerated with an added f projector that was set by agreement with VASP.", "The ground state's values with spin–orbit coupling are our DFT code's without it, plus the changes that VASP finds in r²SCAN, since our DFT code can't add it with our PAW files that hold 4f electrons in the core."], "caution": "Some of these results are doubtful; see the notes after them.", "values": {"host_band_gap_eV": 0.14, "stable_charges": [1, 0], "transition_levels": [{"charges": "+1/0", "above_valence_band_eV": 0.08, "below_conduction_band_eV": 0.06}]}, "structure": {"cell": {"a": 4.519, "c": 7.15}, "sites": [["Li", "1a", 0, 0, 0], ["Li", "2d", "1/3", "2/3", 0.1478], ["Ho", "1b", 0, 0, 0.5], ["Sb", "2d", "1/3", "2/3", 0.7469]], "relaxed_in": "r²SCAN", "starting_structure": "a calculated one from the Materials Project"}, "ground_state": {"method": "r²SCAN", "program": "our DFT code", "energy_above_hull_meV_per_atom": 0, "magnetic_order_without_4f_moments": "none"}, "notes_on_the_results": {"notes": ["VASP then ran HSE06 on three of the defect's structures and on the perfect cell, with the atoms held. Those are the states that were stable in r²SCAN or might become so, and the hybrid hasn't tested any other charge. The valence-band top is the perfect cell's highest level, moved by HSE06's own step from its k-point to the true top, and the gap of 0.1 eV is HSE06's by our DFT code. Spin–orbit coupling is left out, and may narrow that gap by up to a few tenths of an eV. The 4f electrons of Ho are held in the core, so any band edge, level or trapping that they would bring is left out. The step from the perfect cell's highest filled level to the valence-band top is 0.43 eV, by two HSE06 runs in our DFT code on r²SCAN's structures: the perfect supercell at its one k-point, and the crystal's own cell on a k-mesh. Having only one k-point shifts that level, usually downwards through the exact exchange, and counting the step from it cancels that error.", "As the Fermi level rises through the gap, the defect's charge goes from +1 to 0. (+1/0) lies 0.08 eV above the valence-band top and 0.06 eV below the conduction-band bottom. No negative state was found to be stable in the gap (though the crossing (0/−1) lies only 0.32 eV inside the conduction band).", "Counting from the valence-band top, the study from r²SCAN's energies, in the same gap, has (+1/0) at 0.06 eV.", "At a charge of +1, it has 4 Li at 1.91 to 2.98 Å and 1 Ho at 2.07 Å, where Sb had 7 Li at 2.72 to 3.18 Å and 3 Ho at 3.15 Å (of which 3 Li are now 3.90 to 4.05 Å away and 2 Ho are now 4.20 Å away), and lies 1.3 Å off the site. At a charge of 0, with one unpaired electron and 42% of the atoms' spin on two Ho, it has 4 Li at 1.89 to 2.99 Å and 1 Ho at 2.04 Å, where Sb had 7 Li at 2.72 to 3.18 Å and 3 Ho at 3.15 Å (of which 3 Li are now 3.91 to 4.08 Å away and 2 Ho are now 4.19 Å away), and lies 1.4 Å off the site.", "The level (+1/0) lies so near the valence-band top that the charge +1 may not be stable.", "The remaining notes are on the crystal's structure and ground state.", "The ground state's bands, in r²SCAN, touch or overlap only slightly, and that functional can close a real gap."]}, "run_times": {"this_property": ["Our DFT code, r²SCAN single point, 2 runs (6 atoms): 8 s (100 k-points) and 14 s (384 k-points) on 4 vCPUs (Intel Xeon).", "Our DFT code, HSE06 single point with band energies (6 atoms, 144 k-points, bands at 3 k-points): 39 s on 16 vCPUs (Intel Xeon).", "Our DFT code, r²SCAN single point with band energies (6 atoms, 196 k-points, bands at 4 k-points): 10 s on 4 vCPUs (Intel Xeon).", "Our DFT code, r²SCAN DFPT permittivity and Born charges with their ground state (6 atoms, 75 k-points): 3.1 min on 4 vCPUs (Intel Xeon).", "Our DFT code, r²SCAN DFPT Γ-point phonons with their ground state (6 atoms, 75 k-points): 7.6 min on 4 vCPUs (Intel Xeon).", "pydefect, finite-size charge corrections, 12 runs: 2 s each on 4 vCPUs, summing to 24 s.", "Our DFT code, HSE06 single point of the perfect supercell for the step to the valence-band top (54 atoms, 1 k-point): 11 s on 16 vCPUs (Intel Xeon).", "Our DFT code, HSE06 single point with band edges for the step to the valence-band top (6 atoms, 196 k-points): 8 s on 16 vCPUs (Intel Xeon).", "Its runs, timed or not, include those on the perfect crystal, and the semilocal search for the defect's structures."]}}